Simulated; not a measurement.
{"material": "amorphous Al₅₂Ti₄₀Sc₈ oxide", "family": "amorphous high-κ oxides", "design": {"base": "Al", "second": "Sc", "second_percent": 8, "third": "Ti", "third_percent": 40, "fourth": null, "fourth_percent": 0, "nitrogen": 0}, "nominal_atomic_percent": {"Al": 19.26, "O": 62.96, "Sc": 2.96, "Ti": 14.81}, "method": "One cell of this glass, which learned potentials quenched from the melt and DFT then relaxed. One cell's values scatter about the glass's. Springs kept the hot anions from pairing. So fast a quench leaves more disorder than a real glass has, and the composition may really crystallise or unmix. VASP then calculated the cells in r²SCAN+rVV10 at one k-point, without spin. A cell counts as relaxed if no force is over 0.15 eV/Å. A learned potential proposes how the ions follow a strain or a field, and directions in which it slides are pinned. That can leave one cell's modulus a fifth too high. The moduli are Voigt's averages, an upper bound. Neighbours are counted within 1.32 times the cation's usual distance to its three nearest anions, and their means are over the cations. The mean bond length averages each kind of bond's median. The formation energy is from the elements' crystals and molecules, whose runs had their own cutoff and k-meshes, with no correction. The electrons' responses are plain r²SCAN's. The spectrum is of independent electrons on a finer mesh, with the empty bands raised by HSE06's shift. Tauc's line is fitted where α is 30,000 to 200,000 per cm, and no gap is given where it ends well below the cells' lowest transitions. The index is at 633 nm, from ε∞ in a finite field, with that spectrum's dispersion.", "check_against_measurements": {"summary": "Against measurements on dense films and bulk glasses of oxides and oxynitrides, this method's mean error, and its root-mean-square error in a change, were: density 1% low and 5% (45 cases); Young's modulus 18% low and 21% (29 cases); index 1% high and 3% (34 cases); dielectric constant κ 3% low and 37% (76 cases); Tauc gap 13% low and 23% (31 cases, and 1 with no value). Over amorphous materials of all sorts, they were 1% high and 2% for 50 bond lengths, and 1% high and 13% for 53 coordination numbers. No formation energy or thermal conductivity was compared.", "properties": {"density": {"bar": "met", "least_change_taken_as_resolved": "12%"}, "Young's modulus": {"bar": "missed, with an error in a change of 21% (23% among films), against a bar of 11% and 64% for predicting no change", "least_change_taken_as_resolved": "26%"}, "refractive index": {"bar": "missed, with an error in a change of 4.1% among films, against a bar of 3.5% and 19% for predicting no change", "least_change_taken_as_resolved": "7%"}, "dielectric constant κ": {"bar": "missed, with an error in a change of 37% (45% among films), against a bar of 15% and 90% for predicting no change", "least_change_taken_as_resolved": "57%"}, "Tauc gap": {"bar": "missed, with an error in a change of 23%, against a bar of 9% and 39% for predicting no change", "least_change_taken_as_resolved": "26%"}, "mean bond length": {"bar": "missed, with an error in a change of 2.7% among films, against a bar of 2% and 22% for predicting no change", "least_change_taken_as_resolved": "4%"}, "mean coordination number": {"bar": "missed, with an error in a change of 13% (15% among films), against a bar of 10% and 69% for predicting no change", "least_change_taken_as_resolved": "17%"}}}, "atoms_in_the_cell": {"Al": 19, "O": 63, "Sc": 3, "Ti": 15}, "density_g_per_cm3": 3.667, "youngs_modulus_gpa": 151.022, "mean_coordination": 5.243, "mean_bond_length_angstrom": 1.903, "formation_energy_ev_per_atom": -3.306, "static_dielectric_constant": 19.974, "refractive_index": 2.054, "tauc_gap_ev": 4.258, "bulk_modulus_gpa": 122.988, "shear_modulus_gpa": 58.294, "electronic_dielectric_constant": 4.045, "hse06_gap_between_levels_at_gamma_ev": 4.1, "failures": [], "structure_from_the_learned_potential": {"cubic_cell_side_angstrom": 10.271, "positions_angstrom": {"Al": [[5.499, 9.23, 5.061], [0.386, 0.607, 6.877], [0.67, 2.066, 1.083], [0.985, 5.078, 1.08], [7.922, 4.249, 3.889], [0.399, 7.596, 2.682], [3.262, 0.973, 7.012], [10.132, 5.899, 8.93], [8.685, 2.182, 5.985], [0.957, 2.95, 8.416], [8.732, 5.678, 6.102], [9.042, 1.043, 9.111], [5.453, 9.501, 0.935], [6.507, 2.306, 0.243], [0.497, 7.701, 5.855], [3.508, 0.111, 3.775], [6.741, 5.526, 8.597], [5.754, 3.053, 6.381], [8.3, 4.599, 1.18]], "O": [[0.157, 8.396, 4.233], [3.309, 4.432, 6.97], [5.346, 6.635, 2.889], [5.971, 4.31, 7.583], [7.397, 1.847, 9.081], [1.722, 1.725, 7.35], [0.941, 5.922, 2.609], [1.172, 2.993, 4.702], [5.404, 0.504, 4.117], [5.512, 9.944, 9.43], [5.059, 3.289, 4.788], [0.083, 5.83, 5.316], [0.742, 7.172, 7.815], [4.69, 7.926, 0.073], [4.907, 2.573, 9.874], [5.19, 3.564, 1.865], [1.772, 0.063, 3.277], [8.104, 9.842, 8.014], [3.236, 9.749, 7.975], [1.544, 6.03, 9.987], [2.556, 3.279, 9.331], [3.382, 7.12, 8.224], [7.372, 2.504, 3.578], [8.644, 3.863, 5.544], [2.242, 7.916, 2.432], [0.18, 9.076, 1.655], [1.095, 9.307, 6.472], [8.935, 7.607, 6.394], [2.168, 8.537, 10.114], [3.953, 8.708, 4.427], [3.981, 9.85, 1.912], [9.997, 1.54, 2.451], [7.956, 2.888, 1.067], [3.554, 2.057, 3.036], [9.748, 0.872, 5.283], [8.603, 0.228, 0.469], [3.197, 1.097, 5.296], [6.192, 1.036, 1.536], [8.869, 7.252, 2.311], [0.289, 10.127, 8.677], [7.004, 1.828, 6.264], [6.835, 8.326, 4.484], [2.273, 6.881, 5.678], [4.641, 2.038, 7.381], [2.073, 1.046, 0.769], [7.147, 5.112, 2.446], [10.239, 2.295, 9.788], [5.511, 9.371, 6.821], [6.862, 8.515, 1.452], [2.734, 4.764, 4.05], [9.681, 5.081, 0.239], [4.527, 5.271, 9.663], [9.427, 4.257, 2.934], [9.545, 1.923, 7.505], [0.727, 4.646, 7.894], [7.588, 5.849, 4.721], [3.545, 5.764, 1.551], [8.46, 5.678, 7.937], [6.385, 7.28, 8.211], [6.925, 5.176, 0.051], [1.565, 3.514, 1.54], [8.431, 10.024, 3.119], [8.992, 7.706, 9.618]], "Sc": [[6.368, 0.699, 7.863], [3.374, 2.628, 0.99], [3.382, 6.834, 3.617]], "Ti": [[2.986, 3.022, 4.563], [2.269, 5.916, 7.175], [8.185, 1.201, 2.112], [4.152, 3.768, 8.605], [0.653, 4.626, 4.019], [3.261, 6.733, 10.27], [10.239, 10.239, 3.706], [8.125, 8.045, 7.962], [8.647, 8.641, 0.976], [7.146, 7.092, 3.301], [5.437, 5.299, 1.414], [4.763, 8.522, 8.421], [1.551, 8.881, 8.38], [2.169, 9.536, 1.444], [5.584, 2.124, 3.334]]}}, "structure_relaxed_by_dft": {"cubic_cell_side_angstrom": 10.243, "positions_angstrom": {"Al": [[5.496, 9.226, 5.067], [0.373, 0.63, 6.892], [0.704, 2.042, 1.108], [1.066, 5.1, 1.061], [7.846, 4.238, 3.915], [0.45, 7.583, 2.646], [3.221, 0.979, 6.959], [10.034, 5.943, 8.945], [8.635, 2.172, 5.992], [0.94, 2.98, 8.43], [8.641, 5.68, 6.106], [8.989, 1.057, 9.126], [5.441, 9.412, 0.976], [6.425, 2.387, 0.343], [0.456, 7.69, 5.839], [3.501, 0.137, 3.768], [6.58, 5.505, 8.605], [5.787, 3.005, 6.314], [8.333, 4.573, 1.226]], "O": [[0.2, 8.366, 4.2], [3.23, 4.368, 6.865], [5.255, 6.593, 2.789], [5.959, 4.262, 7.501], [7.333, 1.857, 9.15], [1.712, 1.745, 7.379], [0.956, 5.908, 2.609], [1.188, 3.041, 4.723], [5.383, 0.51, 4.133], [5.427, 9.841, 9.449], [5.097, 3.303, 4.743], [0.04, 5.802, 5.334], [0.711, 7.171, 7.763], [4.701, 7.769, 0.19], [4.84, 2.523, 9.792], [5.359, 3.455, 1.716], [1.789, 0.048, 3.236], [8.052, 9.819, 8.079], [3.223, 9.695, 7.856], [1.501, 6.146, 9.966], [2.532, 3.428, 9.325], [3.375, 7.041, 8.183], [7.366, 2.473, 3.598], [8.508, 3.859, 5.59], [2.311, 7.846, 2.354], [0.237, 9.011, 1.575], [1.063, 9.307, 6.447], [8.866, 7.622, 6.368], [2.302, 8.585, 10.028], [3.929, 8.709, 4.479], [4.005, 9.807, 1.964], [9.993, 1.502, 2.457], [7.974, 2.86, 1.112], [3.586, 2.127, 3.017], [9.73, 0.907, 5.288], [8.587, 0.192, 0.482], [3.154, 1.136, 5.253], [6.198, 0.992, 1.55], [8.87, 7.228, 2.315], [0.282, 10.097, 8.673], [6.98, 1.727, 6.274], [6.782, 8.308, 4.42], [2.233, 6.868, 5.657], [4.615, 2.031, 7.316], [2.158, 1.103, 0.781], [7.116, 5.1, 2.449], [10.231, 2.271, 9.792], [5.522, 9.331, 6.827], [6.867, 8.449, 1.47], [2.773, 4.801, 4.02], [9.698, 5.056, 0.27], [4.715, 5.268, 9.449], [9.37, 4.26, 2.976], [9.486, 1.924, 7.52], [0.672, 4.668, 7.9], [7.519, 5.859, 4.706], [3.504, 5.345, 1.297], [8.36, 5.707, 7.929], [6.32, 7.276, 8.202], [6.976, 5.158, 0.07], [1.497, 3.516, 1.61], [8.455, 9.966, 3.132], [8.996, 7.645, 9.585]], "Sc": [[6.32, 0.718, 7.938], [3.373, 2.857, 1.024], [3.367, 6.887, 3.698]], "Ti": [[3.014, 3.098, 4.577], [2.195, 5.849, 7.127], [8.168, 1.175, 2.109], [4.154, 3.699, 8.504], [0.634, 4.635, 4.002], [3.306, 6.643, 10.143], [10.233, 10.23, 3.732], [8.06, 8.019, 7.946], [8.661, 8.59, 0.968], [7.103, 7.077, 3.239], [5.458, 5.292, 1.345], [4.717, 8.504, 8.362], [1.526, 8.851, 8.348], [2.218, 9.545, 1.398], [5.578, 2.1, 3.291]]}}, "run_times": ["melt and quench on the learned potential PET-MAD-S 1.6 (with VASP's single points, to correct its pressure), 6 runs (97 to 100 atoms): 4,310 to 6,159 s each on 4 vCPUs (AMD EPYC).", "r²SCAN+rVV10 relaxation in VASP, 6 runs (97 to 100 atoms): 573 to 7,699 s each on 16 vCPUs (AMD EPYC, Intel Xeon).", "r²SCAN response to a field in VASP, 4 runs (97 to 100 atoms): 1,252 to 1,912 s each on 16 vCPUs (AMD EPYC).", "r²SCAN+rVV10 force constants in VASP, 4 runs (97 to 100 atoms): 495 to 1,431 s each on 16 vCPUs (AMD EPYC, Intel Xeon).", "r²SCAN+rVV10 elastic constants in VASP, 5 runs (97 to 100 atoms): 977 to 3,124 s each on 16 vCPUs (AMD EPYC, Intel Xeon).", "HSE06 levels in VASP, 4 runs (97 to 100 atoms): 132 to 236 s each on 16 vCPUs (AMD EPYC, Intel Xeon).", "r²SCAN optical spectrum in VASP, 4 runs (97 to 100 atoms): 499 to 1,537 s each on 16 vCPUs (AMD EPYC, Intel Xeon)."]}